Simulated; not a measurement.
{"formula": "C12H44N4O16P4", "space_group": "P-1", "property": "Bader charges", "method": {"name": "r²SCAN+rVV10, with Bader's analysis of the density", "program": "our DFT code", "known_error": "In our tests on over 100 crystals, our DFT code's and VASP's mean charges of an element differed by 0.01 e in the median, and by about 0.3 e at most, in perchlorates, where our DFT code's match a calculation with all the electrons."}, "notes": ["Sites are numbered by element in the order of the structure's list, and are given only where an element's atoms differ by 0.05 e or more.", "A Bader charge is not an oxidation state: in a salt it's usually smaller, and in an alloy it also counts how the atoms share the space.", "Our own script averages the atoms' charges, and gives any maximum of the density on a bond between two like atoms of a non-metal or metalloid to those atoms.", "The remaining notes are on the crystal's structure and ground state.", "In a crystal of molecules, the gap in r²SCAN+rVV10 was typically 35 to 45% narrower than by G₀W₀ in our tests."], "structure": {"cell": {"a": 8.272, "b": 8.843, "c": 10.842, "alpha": 66.09, "beta": 75.1, "gamma": 62.8}, "sites": [["C", "2i", 0.0256, 0.4475, 0.4525], ["C", "2i", 0.0865, 0.1581, 0.6455], ["C", "2i", 0.209, 0.1593, 0.4157], ["C", "2i", 0.2976, 0.9125, 0.944], ["C", "2i", 0.3729, 0.2554, 0.0528], ["C", "2i", 0.4208, 0.5843, 0.0097], ["H", "2i", 0.0704, 0.2185, 0.7201], ["H", "2i", 0.0431, 0.837, 0.3652], ["H", "2i", 0.0607, 0.7529, 0.8239], ["H", "2i", 0.0279, 0.3141, 0.9516], ["H", "2i", 0.0939, 0.5569, 0.569], ["H", "2i", 0.0894, 0.4504, 0.8254], ["H", "2i", 0.0932, 0.505, 0.3565], ["H", "2i", 0.0929, 0.1345, 0.4125], ["H", "2i", 0.1163, 0.0708, 0.1793], ["H", "2i", 0.1867, 0.0194, 0.6745], ["H", "2i", 0.1731, 0.9128, 0.9273], ["H", "2i", 0.2718, 0.2629, 0.5308], ["H", "2i", 0.293, 0.9052, 0.0474], ["H", "2i", 0.2547, 0.363, 0.0813], ["H", "2i", 0.32, 0.0312, 0.8717], ["H", "2i", 0.2452, 0.2413, 0.3163], ["H", "2i", 0.2951, 0.6032, 0.9797], ["H", "2i", 0.3249, 0.033, 0.4518], ["H", "2i", 0.3669, 0.1254, 0.1144], ["H", "2i", 0.3775, 0.2784, 0.9455], ["H", "2i", 0.3974, 0.58, 0.1147], ["H", "2i", 0.4619, 0.7571, 0.8225], ["P", "2i", 0.3781, 0.632, 0.6568], ["P", "2i", 0.4308, 0.7345, 0.3609], ["O", "2i", -0.0011, 0.3981, 0.8601], ["O", "2i", 0.0189, 0.1677, 0.1234], ["O", "2i", 0.2247, 0.5963, 0.7531], ["O", "2i", 0.3121, 0.7157, 0.5071], ["O", "2i", 0.3093, 0.8907, 0.2597], ["O", "2i", 0.3876, 0.2784, 0.629], ["O", "2i", 0.4529, 0.7471, 0.6732], ["O", "2i", 0.4499, 0.5548, 0.3412], ["N", "2i", 0.1567, 0.2582, 0.512], ["N", "2i", 0.4553, 0.7493, 0.9231]], "relaxed_in": "r²SCAN+rVV10", "starting_structure": "a measured one from the Crystallography Open Database"}, "values": {"mean_charges_e": {"C": 0.25, "H": 0.23, "P": 3.85, "O": -1.49, "N": -1.1}, "charges_of_unlike_sites_e": {"C1": 0.27, "C2": 0.22, "C3": 0.28, "C4": 0.21, "C5": 0.21, "C6": 0.28, "H1": 0.11, "H2": 0.08, "H3": 0.63, "H4": 0.62, "H5": 0.1, "H6": 0.62, "H7": 0.09, "H8": 0.06, "H9": 0.63, "H10": 0.08, "H11": 0.11, "H12": 0.53, "H13": 0.1, "H14": 0.1, "H15": 0.08, "H16": 0.07, "H17": 0.1, "H18": 0.08, "H19": 0.11, "H20": 0.07, "H21": 0.08, "H22": 0.52, "O1": -1.26, "O2": -1.27, "O3": -1.55, "O4": -1.61, "O5": -1.55, "O6": -1.54, "O7": -1.54, "O8": -1.61}, "mean_basin_volumes_Å3": {"C": 8.6, "H": 4.7, "P": 2.9, "O": 17.5, "N": 8.8}}, "ground_state": {"method": "r²SCAN+rVV10", "program": "our DFT code", "energy_above_hull_meV_per_atom": 100, "magnetic_order": "none"}, "notes_on_the_results": {"notes": ["The remaining notes are on the crystal's structure and ground state.", "Its volume ends 7% smaller than in the measured structure from which it began. The calculation leaves out thermal and zero-point expansion."]}, "run_times": {"this_property": ["Our DFT code, r²SCAN+rVV10 single point with Bader charges (80 atoms, 80 k-points): 46 s on 16 vCPUs (AMD EPYC)."]}}